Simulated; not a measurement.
{"formula": "HfW2", "space_group": "Fd-3m", "property": "surface energy and work function", "of": {"face": "(1 0 0)", "termination": "half a plane of W, with Hf at 0.95 Å beneath it as cut"}, "method": {"name": "r²SCAN on a slab", "program": "dft", "known_error": "In our r²SCAN tests, work functions were 0.2 eV too low on average and up to 0.7 (37 faces of 16 crystals), and five elements' mean surface energies within 21% of measurement; compounds' are untested."}, "notes": ["The surface stress is rough: in our test on one face of a metal, it went from 0.8 to 1.9 N/m with the mesh and the thickness.", "The cut leaves half of one plane on each side, and a face that ends in a whole plane can have very different values.", "The cut breaks 34.7 Hf–W (3.15 Å), 13.9 W–W (2.68 Å) and 6.9 Hf–Hf (3.29 Å) bonds per nm², for the two new faces together.", "The slab is bare and stoichiometric. A learned potential (PET-OMat) chose its cut and starting positions, from which r²SCAN relaxed it. A reconstruction may have been missed, and no other thickness was tried.", "The values leave out spin–orbit coupling."], "caution": "The crystal's structure or ground state is in some doubt; see the notes after the results.", "structure": {"origin_choice": 2, "cell": {"a": 7.587}, "sites": [["Hf", "8a", 0.125, 0.125, 0.125], ["W", "16d", 0.5, 0.5, 0.5]], "relaxed_in": "r²SCAN", "starting_structure": "a measured one from the Crystallography Open Database", "slab": {"atoms": 48, "thickness_A": 15.2, "surface_cell": {"a": 5.36, "b": 10.73, "gamma": 90.0}}}, "values": {"surface_energy_J_per_m2": 3.4, "work_function_eV": 3.99, "tensile_surface_stress_averaged_over_directions_N_per_m": 3.0, "outer_atoms_move_out_from_slab_middle_A": {"W": -0.19}}, "ground_state": {"method": "r²SCAN", "program": "dft", "energy_above_hull_meV_per_atom": 0, "magnetic_order": "none"}, "notes_on_the_results": {"notes": ["Another cut of this face gives 3.48 J/m², as the mean of its two sides.", "The remaining notes are on the crystal's structure and ground state.", "Only estimates put some other structures of this formula higher, so one may still be lower. They rest partly on a stored DFT result in the DFT code's r²SCAN, and partly on a structure that a learned potential relaxed, and DFT didn't."]}, "run_times": {"this_property": ["The learned potential PET-OMat, first guess at the structure, which DFT may not use (6 atoms): 8 s on 4 vCPUs (Intel Xeon).", "The learned potential PET-OMat, screening and relaxations of candidate slabs, 4 runs (at most 112 atoms): from 34 s (1 face) to 2.8 min (7 faces) on 16 vCPUs, summing to 4.6 min.", "r²SCAN relaxation in a fixed cell, 6 runs (cell with vacuum): from 42 s (24 atoms, 49 k-points, 6 steps) to 3.9 min (60 atoms, 20 k-points, 5 steps) on 16 vCPUs (AMD EPYC), summing to 9.8 min.", "r²SCAN single point, 8 runs: from 45 s (24 atoms, 121 k-points, cell with vacuum) to 4.5 min (60 atoms, 48 k-points, cell with vacuum) on 16 vCPUs (AMD EPYC), summing to 13 min.", "r²SCAN single point, 4 runs: from 43 s (6 atoms, 1,815 k-points) to 2.2 min (6 atoms, 2,178 k-points) on 4 vCPUs, summing to 7.2 min.", "Together these used 7.7 vCPU-hours.", "These runs were for 6 cuts of its faces together."]}}